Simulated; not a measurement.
{"material": "amorphous Ti₀.₈Y₀.₂O₁.₉ on Si", "family": "amorphous insulators on silicon, germanium and other cubic channels", "design": {"channel": "Si", "host": "Ti", "guest": "Y", "share": 0.2, "nitrogen": 0}, "what": "one cell of amorphous Ti₀.₈Y₀.₂O₁.₉", "formula": "Ti32Y8O76", "method": "Quenched from the melt with the learned potential PET-MAD, which also gave the vibrations, and relaxed with its cell in r²SCAN (our DFT code). The gap with vibrations is from one snapshot, so its difference from the gap at rest is noisy. A gap is at Γ. It passes over one filled level for every 20 anions, and up to as many empty ones that are spread over fewer than ten atoms. The number of empty levels that are passed over is 2 in r²SCAN, 1 in HSE06, and in dielectric-dependent PBE0 1 at rest and 1 in the snapshot. So those four gaps may not all end on the same level. With 1 empty level passed over in each, and the same filled ones, the gaps would be 3.32, 4.53, 5.02 and 4.85 eV. Our DFT code is version 0.2.0, and VASP is version 6.6.1, in our patched build r10. PET-MAD gives forces in two ways, as the gradient of its energy and by a quicker direct prediction, which needn't agree with it. This cell was quenched with the gradient, and the glasses in the method's own check against measurements with the direct forces. The optical permittivity is from r²SCAN in VASP.", "check_against_measurements": {"summary": "This method failed its check, against internal photoemission from one group on 12 channels and photoemission from seven groups on silicon. Between channels, a change in the insulator's conduction edge over the channel's valence edge was 0.68 eV off (root mean square), where 0.5 was allowed and predicting no change gives 0.70. A change of insulator was 0.69 eV off for electrons, against 0.64, and 0.87 for holes, against 0.92. Without silica, both were about twice as far off as predicting no change. Against internal photoemission, the conduction edges of insulators other than silica lay 0.5 eV too low on silicon, on average, and 0.5 eV too high on germanium. Barriers for holes were 0.7 eV too high on average, and Al₂O₃'s and HfO₂'s on silicon 0.9 to 2.3 eV too high. Nine of the alloy channels weren't compared, SiGe among them. The channel's gap, which the barrier for electrons subtracts, is unchecked, as are the density, the permittivity and the bonds.", "properties": {}}, "caveats": ["By our own rule, a cell is partly crystallised if its cations' strongest Bragg peak is over half a perfect crystal's. Glassy ones have 0.15 to 0.4 of it, and some lie between.", "The hybrid's gaps of these glasses can miss those of real films by about 2 eV either way. Silica's is 9.9 eV against a measured 8.9 (Afanas'ev and Stesmans, 2000)."], "quench_ps": 14.7, "partly_crystallised": false, "density_g_cm3": 3.722, "optical_permittivity_zz": 4.525, "gap_ev": {"r2scan": 3.331, "hse06": 4.531, "dielectric_dependent_pbe0": 5.016, "dielectric_dependent_pbe0_with_vibrations": 4.855}, "cations": {"Ti": {"anions_around": 5.188, "median_bond_angstrom": 1.904}, "Y": {"anions_around": 6.75, "median_bond_angstrom": 2.323}}, "largest_force_left_ev_angstrom": 0.043, "structure_from_learned_potential": {"lattice_angstrom": [[11.566, 0.0, 0.0], [0.0, 11.566, 0.0], [0.0, 0.0, 11.566]], "sites_fractional": [["O", 0.1874, 0.1334, 0.4744], ["O", 0.1402, 0.9325, 0.8567], ["O", 0.825, 0.0696, 0.019], ["O", 0.1711, 0.7918, 0.5087], ["O", 0.4272, 0.4688, 0.5853], ["O", 0.7312, 0.7257, 0.1543], ["O", 0.7247, 0.7997, 0.5821], ["Y", 0.961, 0.9274, 0.9956], ["O", 0.6362, 0.9571, 0.166], ["O", 0.7956, 0.3085, 0.0224], ["O", 0.5615, 0.465, 0.3844], ["O", 0.1964, 0.2214, 0.9051], ["O", 0.9564, 0.2821, 0.6319], ["O", 0.8049, 0.2381, 0.8043], ["Ti", 0.4836, 0.7491, 0.8794], ["O", 0.106, 0.4663, 0.3158], ["Ti", 0.805, 0.3337, 0.6158], ["Ti", 0.1102, 0.6649, 0.1095], ["O", 0.5537, 0.9033, 0.4158], ["O", 0.5244, 0.1927, 0.4233], ["O", 0.3638, 0.3526, 0.7621], ["Y", 0.1419, 0.5945, 0.4596], ["Y", 0.2006, 0.7582, 0.7297], ["Ti", 0.8059, 0.1978, 0.3854], ["Ti", 0.5976, 0.5123, 0.0436], ["O", 0.7137, 0.314, 0.3215], ["Ti", 0.7736, 0.9745, 0.2429], ["O", 0.0057, 0.6959, 0.219], ["O", 0.4917, 0.7527, 0.235], ["Ti", 0.1805, 0.157, 0.0604], ["Ti", 0.7884, 0.6756, 0.8747], ["Ti", 0.6456, 0.7791, 0.445], ["O", 0.7538, 0.5447, 0.9591], ["O", 0.1118, 0.7927, 0.0199], ["O", 0.8871, 0.8874, 0.1803], ["O", 0.7681, 0.8471, 0.3486], ["Ti", 0.042, 0.1614, 0.5478], ["O", 0.3057, 0.0496, 0.0058], ["O", 0.1152, 0.1368, 0.6976], ["O", 0.3233, 0.7981, 0.8952], ["Y", 0.8418, 0.6238, 0.5597], ["O", 0.5547, 0.6679, 0.0142], ["Ti", 0.0192, 0.533, 0.7559], ["O", 0.5407, 0.6748, 0.5131], ["O", 0.962, 0.3159, 0.2003], ["Ti", 0.5894, 0.7974, 0.1193], ["O", 0.7097, 0.4212, 0.719], ["O", 0.5155, 0.8778, 0.0009], ["O", 0.241, 0.5935, 0.6319], ["Ti", 0.0522, 0.9927, 0.7346], ["Ti", 0.7242, 0.4825, 0.3312], ["Ti", 0.8869, 0.2118, 0.1], ["Ti", 0.4193, 0.9912, 0.6743], ["O", 0.7277, 0.645, 0.3861], ["O", 0.749, 0.9581, 0.7863], ["O", 0.5877, 0.0116, 0.6264], ["O", 0.4871, 0.8621, 0.7456], ["Ti", 0.3418, 0.2266, 0.8539], ["O", 0.4434, 0.4668, 0.081], ["O", 0.4191, 0.2448, 0.9867], ["Ti", 0.4551, 0.5581, 0.4622], ["Ti", 0.182, 0.9707, 0.2415], ["O", 0.2476, 0.6584, 0.1869], ["O", 0.9452, 0.0489, 0.8289], ["O", 0.1326, 0.4082, 0.7462], ["O", 0.798, 0.446, 0.4964], ["Ti", 0.994, 0.4666, 0.2069], ["Ti", 0.7695, 0.3883, 0.8838], ["O", 0.5197, 0.2322, 0.1788], ["O", 0.8673, 0.7778, 0.9476], ["O", 0.2301, 0.2995, 0.1267], ["O", 0.0558, 0.5205, 0.0726], ["O", 0.3335, 0.638, 0.3913], ["Y", 0.2002, 0.2941, 0.3386], ["O", 0.0235, 0.1925, 0.0189], ["Ti", 0.6536, 0.8726, 0.7105], ["O", 0.8382, 0.1256, 0.2343], ["Y", 0.0211, 0.2577, 0.8197], ["O", 0.4495, 0.6186, 0.8105], ["O", 0.6571, 0.4852, 0.1832], ["Y", 0.5242, 0.4593, 0.7517], ["O", 0.0119, 0.5549, 0.595], ["O", 0.0307, 0.8396, 0.6704], ["O", 0.109, 0.0026, 0.0979], ["O", 0.6519, 0.7443, 0.8142], ["O", 0.3792, 0.3497, 0.2965], ["Ti", 0.0298, 0.8547, 0.5018], ["O", 0.9868, 0.0164, 0.5655], ["O", 0.2843, 0.8717, 0.1507], ["Ti", 0.2397, 0.8972, 0.9885], ["O", 0.4015, 0.0356, 0.5154], ["Ti", 0.3393, 0.756, 0.2696], ["O", 0.9531, 0.7314, 0.4441], ["O", 0.0898, 0.9476, 0.371], ["O", 0.0972, 0.6386, 0.8269], ["O", 0.8619, 0.54, 0.2648], ["O", 0.3982, 0.1027, 0.7738], ["Ti", 0.3905, 0.3319, 0.1262], ["Ti", 0.8457, 0.7271, 0.26], ["Ti", 0.2547, 0.9798, 0.4859], ["Ti", 0.2585, 0.439, 0.6488], ["O", 0.7421, 0.2189, 0.539], ["Ti", 0.7634, 0.0973, 0.8723], ["O", 0.304, 0.9002, 0.3548], ["O", 0.7212, 0.056, 0.3943], ["O", 0.959, 0.2146, 0.4173], ["O", 0.9235, 0.4268, 0.844], ["O", 0.2252, 0.1184, 0.2376], ["O", 0.21, 0.3957, 0.5087], ["Y", 0.5095, 0.071, 0.0477], ["Ti", 0.5767, 0.0475, 0.4725], ["O", 0.8654, 0.6272, 0.7479], ["O", 0.6179, 0.1137, 0.91], ["Ti", 0.5363, 0.3031, 0.3222], ["O", 0.2672, 0.9358, 0.645], ["O", 0.601, 0.4053, 0.9201]]}, "structure_after_r2scan": {"lattice_angstrom": [[11.613, 0.182, -0.025], [0.182, 11.471, 0.048], [-0.025, 0.048, 11.588]], "sites_fractional": [["O", 0.1831, 0.1338, 0.4734], ["O", 0.1414, 0.93, 0.8573], ["O", 0.8269, 0.0708, 0.0199], ["O", 0.17, 0.7886, 0.5092], ["O", 0.4292, 0.4672, 0.5848], ["O", 0.7334, 0.7263, 0.1528], ["O", 0.7197, 0.7991, 0.581], ["Y", 0.9639, 0.9247, 0.9981], ["O", 0.6359, 0.9575, 0.1644], ["O", 0.7994, 0.3131, 0.0259], ["O", 0.5595, 0.4694, 0.3806], ["O", 0.195, 0.2251, 0.908], ["O", 0.9546, 0.2847, 0.6347], ["O", 0.8054, 0.2398, 0.8079], ["Ti", 0.4869, 0.7511, 0.879], ["O", 0.1059, 0.4653, 0.3151], ["Ti", 0.8036, 0.3364, 0.6143], ["Ti", 0.1143, 0.66, 0.1117], ["O", 0.551, 0.9089, 0.4093], ["O", 0.5186, 0.1999, 0.4262], ["O", 0.364, 0.3527, 0.7627], ["Y", 0.1406, 0.593, 0.4588], ["Y", 0.2024, 0.7551, 0.7319], ["Ti", 0.801, 0.1966, 0.3888], ["Ti", 0.5968, 0.5111, 0.0417], ["O", 0.7107, 0.3155, 0.322], ["Ti", 0.7713, 0.9752, 0.2431], ["O", 0.0101, 0.6912, 0.222], ["O", 0.4952, 0.7493, 0.2377], ["Ti", 0.1808, 0.1562, 0.0627], ["Ti", 0.792, 0.6774, 0.8757], ["Ti", 0.6411, 0.7808, 0.4427], ["O", 0.7515, 0.5463, 0.9571], ["O", 0.1164, 0.7902, 0.023], ["O", 0.8874, 0.8854, 0.182], ["O", 0.7658, 0.847, 0.3483], ["Ti", 0.0406, 0.1636, 0.5487], ["O", 0.3041, 0.0485, 0.0076], ["O", 0.1139, 0.1345, 0.6991], ["O", 0.3256, 0.7959, 0.8954], ["Y", 0.8417, 0.6253, 0.5586], ["O", 0.5536, 0.669, 0.0157], ["Ti", 0.0206, 0.532, 0.7549], ["O", 0.5366, 0.6795, 0.5104], ["O", 0.967, 0.3128, 0.2021], ["Ti", 0.5892, 0.7966, 0.1204], ["O", 0.711, 0.4263, 0.7183], ["O", 0.5149, 0.8798, 0.0009], ["O", 0.2397, 0.5909, 0.6322], ["Ti", 0.0512, 0.9912, 0.7351], ["Ti", 0.7235, 0.4851, 0.3295], ["Ti", 0.8885, 0.2112, 0.1028], ["Ti", 0.4164, 0.9914, 0.672], ["O", 0.7262, 0.6457, 0.386], ["O", 0.7527, 0.9617, 0.7805], ["O", 0.5833, 0.0148, 0.6254], ["O", 0.4883, 0.8625, 0.7431], ["Ti", 0.3384, 0.2273, 0.8548], ["O", 0.444, 0.4678, 0.0779], ["O", 0.4186, 0.2449, 0.9852], ["Ti", 0.4542, 0.5603, 0.4632], ["Ti", 0.1819, 0.9675, 0.2429], ["O", 0.254, 0.6518, 0.1836], ["O", 0.9457, 0.0485, 0.8311], ["O", 0.1334, 0.4045, 0.7438], ["O", 0.7967, 0.4475, 0.4938], ["Ti", 0.9943, 0.4653, 0.2061], ["Ti", 0.7717, 0.3905, 0.8837], ["O", 0.5192, 0.2333, 0.1792], ["O", 0.8744, 0.7749, 0.9493], ["O", 0.2322, 0.2982, 0.1279], ["O", 0.0584, 0.5171, 0.0729], ["O", 0.3295, 0.6366, 0.392], ["Y", 0.2035, 0.2937, 0.3371], ["O", 0.0235, 0.1914, 0.0197], ["Ti", 0.6546, 0.8769, 0.7093], ["O", 0.8357, 0.1259, 0.2367], ["Y", 0.0205, 0.2556, 0.8222], ["O", 0.4574, 0.6202, 0.8083], ["O", 0.6577, 0.4868, 0.1815], ["Y", 0.5242, 0.4554, 0.7518], ["O", 0.0116, 0.553, 0.594], ["O", 0.0325, 0.8389, 0.6707], ["O", 0.111, 0.001, 0.0981], ["O", 0.6556, 0.7532, 0.8208], ["O", 0.3783, 0.3556, 0.2933], ["Ti", 0.0296, 0.855, 0.5019], ["O", 0.9874, 0.0186, 0.5657], ["O", 0.2867, 0.8683, 0.1516], ["Ti", 0.2411, 0.8951, 0.9892], ["O", 0.3969, 0.0361, 0.5128], ["Ti", 0.3413, 0.7511, 0.2677], ["O", 0.9532, 0.7322, 0.4437], ["O", 0.0895, 0.948, 0.3712], ["O", 0.0984, 0.6365, 0.8259], ["O", 0.8609, 0.5407, 0.2637], ["O", 0.3927, 0.1001, 0.775], ["Ti", 0.3902, 0.3336, 0.1246], ["Ti", 0.8475, 0.7272, 0.2596], ["Ti", 0.2529, 0.9778, 0.4853], ["Ti", 0.2591, 0.4355, 0.6477], ["O", 0.7388, 0.2208, 0.5416], ["Ti", 0.7652, 0.0974, 0.8727], ["O", 0.3021, 0.8934, 0.3562], ["O", 0.7165, 0.0566, 0.3949], ["O", 0.9519, 0.2152, 0.4208], ["O", 0.925, 0.4283, 0.8443], ["O", 0.2251, 0.1152, 0.2384], ["O", 0.2123, 0.394, 0.5071], ["Y", 0.5104, 0.0711, 0.0458], ["Ti", 0.5719, 0.0508, 0.4713], ["O", 0.8654, 0.6304, 0.7461], ["O", 0.6191, 0.1129, 0.9091], ["Ti", 0.5344, 0.3078, 0.321], ["O", 0.2673, 0.9337, 0.6428], ["O", 0.605, 0.4027, 0.9197]]}, "run_times": ["r²SCAN and HSE06 on the channel's crystal in our DFT code (8 atoms): 26 s on 16 vCPUs (Intel Xeon).", "melt and quench of the insulator on the channel with PET-MAD, 10 runs (220 atoms): 1,236 to 2,366 s each on 16 vCPUs (AMD EPYC).", "r²SCAN relaxation of the stack in our DFT code, 10 runs (220 atoms): 119 to 293 s each on 16 vCPUs (AMD EPYC, Intel Xeon).", "melt, quench and vibrations of the glass with PET-MAD, on its energy's gradient, 6 runs (116 atoms): 3,520 to 4,761 s each on 4 vCPUs (AMD EPYC).", "r²SCAN relaxation of the glass in our DFT code, 6 runs (116 atoms): 169 to 1,050 s each on 16 vCPUs (AMD EPYC, Intel Xeon).", "levels of the glass in our DFT code, once with HSE06 and twice with dielectric-dependent PBE0, 6 runs (116 atoms): 367 to 795 s each on 16 vCPUs (AMD EPYC, Intel Xeon)."]}